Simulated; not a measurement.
{"formula": "RbUO3F", "space_group": "P2_1/m", "property": "refractive index and optical absorption", "method": {"name": "r²SCAN with spin–orbit coupling, by independent particles, with the shift that would give HSE06's gap without the coupling, and without excitons, local fields or phonons", "program": "dft", "known_error": "In our tests it missed 15 measured gaps of compounds of Tl, Pb or Bi by 0.4 eV on average, mostly too low, and eight refractive indices were 4% too high."}, "notes": ["Each transition is smeared by 0.1 eV, which limits how well an onset is placed.", "The onsets share the error of HSE06's gap.", "The remaining notes are on the crystal's structure and ground state.", "Where empty 5f levels set the gap, that in r²SCAN can be far narrower than a hybrid functional's, and we haven't tested it against measurement.", "With spin–orbit coupling a gap in r²SCAN is usually too narrow, so it needn't be nearer the real one than the gap without."], "caution": "Some of these results are doubtful; see the notes after them.", "structure": {"cell": {"a": 7.26, "b": 4.142, "c": 8.306, "beta": 126.73}, "sites": [["Rb", "2e", 0.2418, 0.25, 0.2552], ["U", "2e", 0.2784, 0.25, 0.7746], ["O", "2e", 0.0854, 0.25, 0.8494], ["O", "2e", 0.4522, 0.25, 0.6799], ["O", "2e", 0.5694, 0.25, 0.106], ["F", "2e", 0.978, 0.25, 0.4121]], "relaxed_in": "r²SCAN", "starting_structure": "a calculated one, made by putting other elements into a structure from the Materials Project or the Crystallography Open Database and relaxing it with the learned potential PET-OMat"}, "values": {"refractive_index_at_long_wavelengths": 1.87, "electronic_permittivity": 3.49, "refractive_index_at_589_nm": 1.92, "refractive_index_at_589_nm_by_polarisation": {"at 58° from c": 1.9, "along b": 1.92, "at 21° from a": 1.95}, "birefringence_at_long_wavelengths": 0.086, "birefringence_at_589_nm": 0.054, "abbe_number": 20, "onset_of_direct_absorption_at_1_per_μm_eV": 3.45, "onset_above_band_gap_eV": 0.03, "onset_of_direct_absorption_at_10_per_μm_eV": 3.87, "direct_absorption_at_589_nm_per_μm": 0, "efficiency_of_an_ideal_solar_cell_0.5_μm_thick_by_direct_absorption_percent": 1.3}, "ground_state": {"method": "r²SCAN", "program": "dft", "energy_above_hull_meV_per_atom": 0, "magnetic_order": "none"}, "notes_on_the_results": {"notes": ["Every transition is moved up by 1.55 eV, which without the coupling would make the least direct gap 3.90 eV, as in HSE06. The coupling narrows r²SCAN's least direct gap by 0.47 eV, to 1.88 eV, which the shift makes 3.43 eV. It narrows r²SCAN's band gap by 0.46 eV, and the same change turns the 3.88 eV in HSE06 into 3.42 eV.", "Some polarisation reaches 1 per μm at 3.43 eV, and at 4.25 eV all of them do, a spread of 0.82 eV. The first polarisation lies at 53° from c and the last at 16° from a, 90° apart.", "Up to 10 eV, the mean ε₂, smoothed by 0.1 eV, has peaks of 2.1 at 4.0 eV, 1.9 at 5.5 eV and 2.5 at 8.5 eV.", "Without the coupling, by the same functional and shift, absorption would reach 1 per μm at 3.90 eV, which is 0.02 eV above its band gap of 3.88 eV; the spread between polarisations would be 0.43 eV; the index at 589 nm would be 1.92; the Abbe number would be 21.1; a film's efficiency would be 0.1%.", "With an empty 5f shell, the real absorption can begin far under HSE06's gap. UO₃'s begins about 1 eV under it (Wei et al., Chem. Sci. 16, 6744, 2025), and uranyl salts absorb from 2.5 eV (Skrodzki et al., Sci. Rep. 8, 11629, 2018), though our HSE06 gives UO₂F₂ a gap of 5.0 eV. r²SCAN misplaces the f levels of uranium, so the transitions from or to them are unreliable.", "A uranyl group also absorbs light from about 2.5 eV (Skrodzki et al., 2018, Sci. Rep. 8, 11629), by an excitation within the group, which a band gap leaves out.", "The remaining notes are on the crystal's structure and ground state.", "The crystal's relaxation moved far from the starting structure."]}, "run_times": {"this_property": ["r²SCAN single point (12 atoms, 48 k-points): 14 s on 4 vCPUs (Intel Xeon).", "HSE06 single point with band energies (12 atoms, 48 k-points, bands at 6 k-points): 4.0 min on 16 vCPUs (Intel Xeon).", "r²SCAN+SOC single point with band energies (12 atoms, 48 k-points, with a search for the band edges over many further k-points): 12 s on 16 vCPUs (AMD EPYC).", "r²SCAN+SOC single point with independent-particle optics (12 atoms, 80 k-points, 2,160-point k-mesh for the optics, 130 empty bands): 17 min on 32 vCPUs (AMD EPYC).", "r²SCAN single point with independent-particle optics (12 atoms, 80 k-points, 2,160-point k-mesh for the optics, 113 bands): 57 s on 16 vCPUs (Intel Xeon).", "r²SCAN single point with independent-particle optics (12 atoms, 80 k-points, 113 bands, k·p interpolation between the k-points): 56 s on 4 vCPUs (AMD EPYC).", "Together these used 10 vCPU-hours."]}}